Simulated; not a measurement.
{"formula": "Cs3HfF8", "space_group": "I-42m", "property": "relaxed structure and formation energy", "method": {"name": "r²SCAN", "program": "dft", "known_error": "On oxides and halides in our tests, it missed measured formation enthalpies by 0.07 eV per atom and volumes by 1% on average. Its competing phases and elements may have used any of our builds. Put on one zero, their energies agreed within 0.13 meV per atom in nine of ten, but about one magnetic run in fifty ended in another state."}, "notes": ["A learned potential took the relaxation's first steps, and DFT finished it. No distortion of lower symmetry was looked for, except any that an order of spins or orbitals brings, so the crystal may be unstable against one.", "The values with spin–orbit coupling rest on a further run, with no atom moved and the spins started along c. All the others leave it out.", "The hull is built from a list of measured and predicted phases of these elements, in the same method. Most of those were relaxed by a learned potential and then loosely by DFT, which in a few left the potential's cell as it was.", "In our tests the cohesive energies of 22 transition metals missed by 0.4 eV per atom on average, and a compound carries its elements' errors in proportion.", "The states at the Fermi level are averaged over about 0.1 eV.", "A label such as Cs1 counts that element's sites, in the structure's order.", "The formation energy is relative to bcc Cs, hcp Hf and F₂ molecules.", "r²SCAN can give a metal moments that are too large, or that the real one lacks, and can choose the wrong order."], "caution": "Some of these results are doubtful; see the notes after them.", "values": {"formation_energy_eV_per_atom": -3.245, "energy_above_hull_meV_per_atom": 56, "cohesive_energy_eV_per_atom": 4.53, "band_gap_eV": 0.0, "states_at_fermi_level_per_eV_per_atom": 0.86, "unenhanced_sommerfeld_coefficient_mJ_per_K2_per_mol_of_atoms": 2.03, "density_g_per_cm3": 5.03, "volume_Å3_per_atom": 20.04, "magnetic_order": "ferromagnetic", "kind_of_order_is_decided_in_this_method": false, "net_moment_μB_per_formula_unit": 1.0, "formation_energy_with_spin_orbit_eV_per_atom": -3.244, "band_gap_with_spin_orbit_eV": 0.0, "states_at_fermi_level_with_spin_orbit_per_eV_per_atom": 0.86, "dimensions_of_bonding": 3, "is_polar": false, "nearest_neighbours_Å": {"Hf–F": 2.07, "Cs–F": 2.93}, "neighbours": {"Cs1": "8 F (4 at 3.08 and 4 at 3.12 Å)", "Cs2": "8 F (4 at 2.93 and 4 at 3.19 Å) [4 more F at 3.83 Å]", "Hf": "8 F (4 at 2.07 and 4 at 2.14 Å) [distorted HfF₈ triangular dodecahedron]", "F1": "1 Hf at 2.14 Å and 3 Cs (2 at 2.93 and 1 at 3.12 Å)", "F2": "1 Hf at 2.07 Å and 3 Cs (1 at 3.08 and 2 at 3.19 Å)"}, "lowest_mixture_of_other_formulas": [{"formula": "Cs2HfF6", "space_group": "P-3m1", "share_of_atoms": 0.75, "formation_energy_eV_per_atom": -3.718, "structure_is_from": "the Materials Project"}, {"formula": "CsF2", "space_group": "I4/mmm", "share_of_atoms": 0.25, "formation_energy_eV_per_atom": -2.049, "structure_is_from": "Alexandria"}], "energy_above_that_mixture_meV_per_atom": 56}, "structure": {"cell": {"a": 7.15, "c": 9.41}, "sites": [["Cs", "2a", 0, 0, 0], ["Cs", "4d", 0, 0.5, 0.25], ["Hf", "2b", 0, 0, 0.5], ["F", "8i", 0.1132, 0.1132, 0.3084], ["F", "8i", 0.1988, 0.1988, 0.551]], "relaxed_in": "r²SCAN", "before_relaxation": {"source": "a calculated one from the Alexandria database", "space_group": "I-42m", "cell": {"a": 7.198, "c": 9.725}, "sites": [["Cs", "2a", 0, 0, 0], ["Cs", "4d", 0, 0.5, 0.25], ["Hf", "2b", 0, 0, 0.5], ["F", "8i", 0.1149, 0.1149, 0.315], ["F", "8i", 0.1988, 0.1988, 0.5505]]}}, "notes_on_the_results": {"notes": ["Another structure of this formula, one built by analogy in space group I4/mmm, lies 66 meV per atom above the crystal.", "The magnetic order is undecided, since the lowest states are too close to rank with confidence.", "Its Fermi level lies about 0.1 eV above a gap of about 0.6 eV, with 1 electron between them for every 12 atoms, and less than 0.1 eV below a gap of about 6.6 eV, with 1 hole between them for every 12 atoms. The crystal's carriers and moments are those of holes in its anions' p bands. A functional without exact exchange spreads such holes too far, and so can a hybrid on the same symmetric structure. A real crystal would probably trap them, on single anions or in bonds between two, and not be a magnetic metal."]}, "run_times": {"relaxation_and_ground_state": ["The learned potential PET-MAD, first guess at the structure, which DFT may not use (12 atoms): 11 s on 4 vCPUs (AMD EPYC).", "r²SCAN single point, 5 runs (12 atoms): from 16 s (5×5×5 k-mesh, light settings) to 36 s (5×5×5 k-mesh, spin-polarised, light settings) on 4 vCPUs (Intel Xeon), summing to 2.2 min.", "r²SCAN single point, 7 runs (spin-polarised): from 14 s (12 atoms, 5×5×5 k-mesh, light settings) to 25 s (24 atoms, 64 k-points, light settings) on 16 vCPUs (Intel Xeon), summing to 2.4 min.", "r²SCAN relaxation (12 atoms, 192 k-points, spin-polarised, 5 steps): 23 s on 16 vCPUs (Intel Xeon).", "r²SCAN single point with band energies, 2 runs (12 atoms, 7×7×7 k-mesh, spin-polarised): 26 s (bands at 6 k-points) and 33 s (bands at 106 k-points) on 16 vCPUs (Intel Xeon).", "r²SCAN single point with density of states (12 atoms, 75 k-points, 600-point k-mesh for the density of states, spin-polarised): 16 s on 16 vCPUs (Intel Xeon).", "r²SCAN+SOC single point with density of states (12 atoms, 75 k-points, 600-point k-mesh for the density of states): 69 s on 16 vCPUs (Intel Xeon).", "Together these used 93 vCPU-minutes."]}}